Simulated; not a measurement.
{"material": "amorphous SiO₂/largely crystalline HfO₂ with an oxide layer of 50% Gd and 50% Sm, at 3.6×10¹⁴ cations/cm²", "family": "thinner and thicker dipole layers between amorphous silica and largely crystalline hafnia", "design": {"dopant": "Sm", "codopant": "Gd", "share": 50, "cations": 4}, "added_cations_1e14_per_cm2": {"Gd": 1.81, "Sm": 1.81}, "method": "Learned potentials made this structure. NEP89 quenched the two films, and PET-MAD relaxed them, and then, with every mass set to 25 u, melted the middle of the stack at 5000 K, held it at 3200 K for 4.5 ps, cooled it to 1400 K in 9 ps and then to 100 K, and relaxed it. r²SCAN in VASP at 420 eV (PAW, Γ point, dipole correction) then relaxed it for up to 12 steps, towards 0.12 eV/Å. Atoms tagged 0 stayed where the potentials put them, and those tagged 2 moved as one body. A threshold shift is the vacuum step of a blank, which is the same stack with a layer of HfO₂, less this stack's. The learned potential is poor for open 4f shells, so it melted Y in place of Gd, and only the DFT relaxation tells the two apart. There Gd is trivalent, with its 4f electrons held in the core, so their levels are left out of the gap. The learned potential is poor for open 4f shells, so it melted Y in place of Sm, and only the DFT relaxation tells the two apart. There Sm is trivalent, with its 4f electrons held in the core, so their levels are left out of the gap. Our DFT code has no PAW file of Eu, Gd or Yb with 4f in the core, so VASP calculated these cells. The undoped ones are our DFT code's. The blank's layer has as many cations as this one. What HSE06 adds to the blank is taken from a blank with eight. No cell was tested for whether bonds still join the silica to the hafnia.", "check_against_measurements": "At this dose the method failed its check. With La, Al and Y, mean shifts from the blank were 0.165 V off, where predicting no shift gives 0.166, though the three came out in the measured order. From the stack with no layer, which wasn't the check's zero, they were 0.05 V off. The measured values were interpolated or scaled from other doses, and the other elements and quantities are unchecked at this one. Measured with Gd alone, in other stacks: about −0.35 V from a cap of unknown dose, though +0.11 V without the gate's silicon overlayer (Caraveo-Frescas et al., Applied Physics Letters, 2012). No measured shift was compared for Sm.", "limits": "There is no silicon channel, gate metal or fixed charge, and the layer was put at the interface by hand. The potentials have no explicit long-range electrostatics. PET-MAD's energies favour large dipoles more than r²SCAN's do, so it probably exaggerates differences between layers. The slab's free faces can set its gap. The melt's height is fixed by an assumed volume for each oxide, which the added thickness mostly repeats.", "note": "This is one small glass. Its step scatters from glass to glass by 0.6 to 1.2 V, depending on the layer, so only the mean of many is a prediction. A state's shares are of its weight inside VASP's PAW spheres, and another division would give other shares.", "caution": "Some of these results are doubtful; see the notes after them.", "zero_of_the_shifts": "The blank only adds HfO₂ to HfO₂, which should shift nothing, yet its vacuum step lies 0.21 ± 0.05 V from that of the stack with no layer, for an unknown cause. So the zero of these shifts is unsure by about that much, and those from the blank were mostly more negative than the measured ones.", "threshold_shift_of_all_cells_V": {"mean": -0.301, "standard_error": 0.076, "cells": 128, "mean_from_the_stack_with_no_layer": -0.088}, "r2SCAN": {"vacuum_step_hafnia_less_silica_eV": -1.793, "slab_gap_eV": 3.958, "highest_filled_state_shares": {"O": 0.94, "Si": 0.0, "Hf": 0.04, "Gd": 0.01, "Sm": 0.01}, "lowest_empty_state_shares": {"O": 0.13, "Si": 0.0, "Hf": 0.87, "Gd": 0.0, "Sm": 0.0}, "threshold_shift_V": 0.251, "largest_force_left_eV_per_angstrom": 0.098, "dopants": {"Gd": {"effective_coordination_number": 4.85, "oxygen_bond_angstrom": 2.246, "share_of_its_oxygens_on_Si": 0.83, "share_of_its_oxygens_on_Hf": 0.42}, "Sm": {"effective_coordination_number": 6.01, "oxygen_bond_angstrom": 2.366, "share_of_its_oxygens_on_Si": 0.36, "share_of_its_oxygens_on_Hf": 0.86}}, "Si_O_Si_bridges": 41, "oxygens_on_one_Si": 14, "O_O_bonds": 0}, "structure_from_the_learned_potentials": {"cell_angstrom": [10.5, 10.5, 28.0], "elements": "O Si Si Si O O O Si O O O O O O O Si O O Si Si O O Si O O Si O O Si O Si O Si O Si O O O Si O O O O O Si Si O O O Si O O O O Si O O Si O O O O O Si O Si O Si Si Si O O O O O Hf O Hf O O Hf Hf Hf Hf Hf O O O Hf O O O O Hf O Hf O O O O O O O O O O O O O Hf O Hf Hf O Hf Hf O O O O Hf Hf O O O Hf O O Hf O Hf Hf Hf O O O Hf O O O O Hf O O O Gd Sm O O O O O Sm Gd", "tags": "1110101001101010110001001000111010000111111011110110101010000101001110101111211111112121212222212212122212221221222111112111222111222211221221211111111111", "positions_angstrom": [[3.45, 9.345, 12.24], [7.156, 8.6, 10.56], [3.203, 6.097, 10.437], [6.634, 8.382, 7.597], [5.068, 3.052, 13.771], [3.826, 2.789, 8.912], [8.442, 9.151, 11.326], [9.465, 2.589, 8.365], [0.504, 2.255, 7.901], [9.315, 7.002, 13.601], [1.984, 6.208, 9.382], [0.215, 10.23, 7.858], [5.853, 8.886, 11.484], [9.564, 5.928, 6.177], [5.295, 0.592, 12.916], [0.152, 10.073, 6.223], [2.64, 4.354, 13.527], [6.043, 4.874, 11.519], [8.408, 1.641, 5.928], [4.251, 2.934, 7.372], [5.741, 6.997, 7.599], [3.07, 1.271, 14.166], [5.97, 5.375, 7.52], [7.142, 5.053, 6.456], [7.217, 6.969, 10.342], [5.689, 0.572, 6.19], [8.088, 7.968, 7.054], [10.138, 7.206, 8.488], [0.355, 2.074, 10.791], [2.885, 6.886, 11.854], [6.12, 5.819, 10.178], [8.391, 1.663, 7.563], [3.162, 3.075, 10.415], [6.766, 9.087, 9.039], [2.854, 0.858, 6.236], [1.548, 0.157, 5.563], [4.211, 0.313, 5.52], [1.071, 0.775, 10.08], [0.691, 7.177, 9.754], [6.732, 5.205, 13.898], [3.539, 4.588, 10.872], [4.953, 7.682, 18.943], [1.532, 3.166, 10.486], [4.683, 4.481, 7.073], [2.158, 8.434, 11.877], [5.0, 9.534, 12.668], [7.995, 9.332, 15.039], [9.48, 2.428, 9.967], [3.076, 2.492, 6.31], [7.327, 4.564, 12.507], [0.014, 6.597, 11.11], [6.43, 4.784, 8.955], [1.502, 8.497, 10.34], [9.149, 4.119, 7.968], [6.397, 9.21, 15.335], [2.651, 0.53, 7.846], [4.679, 6.573, 9.975], [9.586, 7.378, 6.954], [9.504, 0.503, 5.529], [8.792, 3.213, 5.529], [6.974, 1.133, 5.339], [3.727, 2.138, 11.594], [6.045, 9.573, 6.684], [4.185, 1.79, 13.149], [5.433, 1.809, 7.226], [8.686, 4.574, 6.474], [10.412, 1.823, 12.286], [9.795, 5.995, 12.426], [1.277, 4.521, 14.266], [1.196, 0.878, 8.48], [8.54, 5.246, 11.755], [10.424, 8.464, 6.057], [8.286, 2.941, 18.978], [9.877, 5.183, 17.44], [1.365, 2.465, 19.053], [8.976, 0.545, 16.319], [10.107, 1.195, 20.846], [3.059, 3.578, 18.552], [9.924, 2.175, 16.946], [3.198, 2.46, 16.906], [6.781, 3.275, 14.948], [10.174, 3.494, 18.398], [9.956, 8.883, 18.417], [6.647, 8.957, 18.556], [6.607, 4.974, 22.234], [5.031, 10.198, 18.689], [4.858, 8.926, 22.599], [4.888, 2.412, 19.004], [4.858, 7.558, 21.128], [6.28, 8.069, 16.581], [3.103, 3.724, 20.648], [6.607, 6.442, 20.84], [10.11, 3.724, 20.651], [10.106, 4.973, 22.237], [3.105, 1.195, 20.843], [9.561, 2.533, 13.96], [4.854, 3.677, 22.599], [1.36, 8.923, 22.6], [0.089, 4.732, 13.119], [10.106, 6.443, 20.844], [10.194, 0.582, 14.627], [1.359, 3.676, 22.611], [1.356, 0.866, 22.661], [8.357, 0.869, 22.66], [1.68, 4.953, 18.353], [8.353, 6.121, 22.658], [6.614, 3.722, 20.651], [4.858, 0.867, 22.653], [5.86, 0.058, 16.026], [4.858, 2.308, 21.127], [6.614, 8.971, 20.645], [4.706, 1.117, 17.28], [1.356, 7.558, 21.125], [1.356, 6.119, 22.658], [8.358, 7.56, 21.126], [1.16, 6.439, 17.166], [6.899, 5.35, 17.184], [10.038, 7.63, 16.864], [4.526, 5.646, 15.412], [1.327, 8.009, 18.901], [10.107, 10.22, 22.231], [3.259, 8.878, 18.451], [8.182, 10.142, 17.998], [7.728, 3.058, 12.886], [3.109, 6.444, 20.844], [6.609, 10.223, 22.23], [10.109, 8.972, 20.644], [7.924, 1.638, 14.932], [6.488, 3.8, 18.454], [0.182, 10.212, 17.162], [1.356, 2.31, 21.135], [8.359, 2.312, 21.132], [3.106, 10.219, 22.23], [8.362, 3.678, 22.609], [8.268, 7.777, 19.034], [4.657, 4.902, 18.408], [3.106, 4.972, 22.235], [6.611, 1.194, 20.84], [6.15, 2.674, 16.8], [4.859, 6.12, 22.661], [8.36, 8.926, 22.601], [5.012, 6.368, 17.071], [3.106, 8.971, 20.643], [1.174, 5.74, 15.329], [3.104, 7.342, 17.136], [9.501, 9.23, 13.222], [8.637, 6.088, 15.849], [8.659, 4.074, 15.134], [1.035, 8.691, 12.953], [0.807, 3.096, 14.892], [5.471, 8.745, 14.063], [3.055, 10.328, 17.111], [1.655, 1.153, 15.784], [4.436, 5.29, 13.345]]}, "structure_after_r2SCAN": {"cell_angstrom": [10.5, 10.5, 28.0], "elements": "O Si Si Si O O O Si O O O O O O O Si O O Si Si O O Si O O Si O O Si O Si O Si O Si O O O Si O O O O O Si Si O O O Si O O O O Si O O Si O O O O O Si O Si O Si Si Si O O O O O Hf O Hf O O Hf Hf Hf Hf Hf O O O Hf O O O O Hf O Hf O O O O O O O O O O O O O Hf O Hf Hf O Hf Hf O O O O Hf Hf O O O Hf O O Hf O Hf Hf Hf O O O Hf O O O O Hf O O O Gd Sm O O O O O Sm Gd", "tags": "1110101001101010110001001000111010000111111011110110101010000101001110101111211111112121212222212212122212221221222111112111222111222211221221211111111111", "positions_angstrom": [[3.48, 9.282, 12.074], [7.197, 8.556, 10.522], [3.19, 6.074, 10.395], [6.634, 8.382, 7.597], [5.008, 2.946, 13.763], [3.826, 2.789, 8.912], [8.533, 9.085, 11.198], [9.465, 2.589, 8.365], [0.504, 2.255, 7.901], [9.263, 6.832, 13.478], [1.986, 6.221, 9.338], [0.215, 10.23, 7.858], [5.957, 8.802, 11.533], [9.564, 5.928, 6.177], [5.322, 0.495, 12.881], [0.152, 10.073, 6.223], [2.548, 4.07, 13.37], [5.975, 4.817, 11.492], [8.408, 1.641, 5.928], [4.251, 2.934, 7.372], [5.741, 6.997, 7.599], [3.065, 1.066, 14.036], [5.97, 5.375, 7.52], [7.142, 5.053, 6.456], [7.227, 6.925, 10.325], [5.689, 0.572, 6.19], [8.088, 7.968, 7.054], [10.138, 7.206, 8.488], [0.329, 2.012, 10.807], [2.838, 6.819, 11.834], [6.111, 5.795, 10.182], [8.391, 1.663, 7.563], [3.15, 3.033, 10.403], [6.766, 9.087, 9.039], [2.854, 0.858, 6.236], [1.548, 0.157, 5.563], [4.211, 0.313, 5.52], [1.066, 0.735, 10.076], [0.666, 7.138, 9.743], [6.658, 5.124, 13.862], [3.502, 4.561, 10.827], [4.78, 7.404, 18.725], [1.524, 3.099, 10.531], [4.683, 4.481, 7.073], [2.152, 8.381, 11.872], [4.991, 9.448, 12.615], [7.882, 9.036, 14.938], [9.479, 2.407, 9.962], [3.076, 2.492, 6.31], [7.24, 4.441, 12.477], [-0.026, 6.47, 11.047], [6.43, 4.784, 8.955], [1.42, 8.459, 10.382], [9.149, 4.119, 7.968], [6.316, 8.834, 15.278], [2.651, 0.53, 7.846], [4.674, 6.563, 9.984], [9.586, 7.378, 6.954], [9.504, 0.503, 5.529], [8.792, 3.213, 5.529], [6.974, 1.133, 5.339], [3.783, 2.083, 11.537], [6.045, 9.573, 6.684], [4.189, 1.682, 13.087], [5.433, 1.809, 7.226], [8.686, 4.574, 6.474], [10.33, 1.699, 12.271], [9.734, 5.81, 12.314], [1.183, 4.256, 14.114], [1.196, 0.878, 8.48], [8.455, 5.079, 11.674], [10.424, 8.464, 6.057], [8.081, 2.654, 18.782], [9.66, 5.001, 17.333], [1.145, 2.178, 18.863], [8.747, 0.341, 16.245], [9.884, 0.896, 20.633], [2.833, 3.274, 18.367], [9.726, 1.971, 16.774], [3.027, 2.122, 16.778], [6.642, 3.203, 14.997], [9.975, 3.273, 18.218], [9.742, 8.614, 18.245], [6.426, 8.758, 18.334], [6.384, 4.675, 22.022], [4.752, 9.911, 18.654], [4.636, 8.627, 22.386], [4.654, 2.088, 18.839], [4.636, 7.259, 20.916], [6.252, 7.556, 16.384], [2.88, 3.424, 20.436], [6.384, 6.143, 20.627], [9.888, 3.424, 20.439], [9.884, 4.673, 22.025], [2.882, 0.895, 20.631], [9.351, 2.338, 13.913], [4.631, 3.378, 22.387], [1.137, 8.624, 22.388], [0.02, 4.548, 12.978], [9.883, 6.143, 20.632], [9.919, 0.38, 14.53], [1.136, 3.377, 22.399], [1.133, 0.566, 22.448], [8.134, 0.57, 22.447], [1.463, 4.626, 18.131], [8.13, 5.822, 22.446], [6.391, 3.422, 20.439], [4.635, 0.568, 22.44], [5.862, -0.488, 16.293], [4.635, 2.009, 20.915], [6.392, 8.672, 20.433], [4.498, 0.773, 17.188], [1.134, 7.258, 20.913], [1.133, 5.82, 22.446], [8.135, 7.26, 20.914], [0.953, 6.162, 17.001], [6.622, 4.77, 16.803], [9.916, 7.429, 16.66], [4.271, 5.355, 15.323], [1.118, 7.708, 18.724], [9.884, 9.92, 22.019], [3.052, 8.555, 18.282], [8.032, 9.914, 17.953], [7.579, 2.923, 12.852], [2.886, 6.144, 20.631], [6.386, 9.924, 22.018], [9.886, 8.673, 20.432], [7.697, 1.497, 14.929], [6.252, 3.405, 18.275], [-0.044, 9.98, 17.04], [1.133, 2.011, 20.922], [8.136, 2.013, 20.92], [2.883, 9.92, 22.018], [8.139, 3.378, 22.397], [8.02, 7.511, 18.808], [4.475, 4.572, 18.274], [2.883, 4.673, 22.023], [6.388, 0.895, 20.628], [5.931, 2.233, 16.686], [4.636, 5.82, 22.449], [8.138, 8.627, 22.389], [4.812, 6.036, 16.96], [2.883, 8.672, 20.431], [1.097, 5.463, 15.194], [2.927, 6.999, 17.015], [9.488, 9.068, 13.137], [8.376, 6.006, 15.658], [8.576, 3.899, 15.013], [1.11, 8.638, 13.031], [0.665, 2.855, 14.746], [5.299, 8.603, 14.03], [2.924, 9.951, 16.895], [1.495, 0.82, 15.57], [4.287, 5.187, 13.233]]}, "notes_on_the_results": {"known_limit": "Where our DFT code holds a lanthanide's 4f shell in the core, it uses pslibrary's PAW files with an added f projector. That projector was set by agreement with VASP, so a repeat in VASP isn't wholly independent. "}, "run_times": ["melt and quench of 2 cells with the learned potential PET-MAD, 64 runs (154 atoms): 2,703 to 4,880 s each on 4 vCPUs (AMD EPYC).", "r²SCAN relaxation in VASP, 128 runs (154 atoms): 825 to 3,685 s each on 16 vCPUs (AMD EPYC, Intel Xeon).", "HSE06 single point in VASP, 4 runs (154 atoms): 1,452 to 1,565 s each on 16 vCPUs (AMD EPYC)."]}